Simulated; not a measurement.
{"formula": "Mg3Si2O5(OH)4", "space_group": "P6_3cm", "property": "refractive index and optical absorption", "method": {"name": "r²SCAN+rVV10 by independent particles, moved to HSE06's gap, without excitons, local fields, phonons or spin–orbit coupling", "program": "dft", "known_error": "In our tests on 54 crystals with direct gaps over 1.2 eV, it missed the refractive index measured below the gap by 3% on average, while Abbe numbers were about a quarter too high, and absorption near the edge was often only half the measured."}, "notes": ["Local fields would lower the index and the absorption most for light polarised perpendicular to its layers. In our tests on four layered semiconductors, that index less the one within the layers was 0.2 to 0.6 too high, so a large birefringence may be half the real one, and a small one many times too small or of the wrong sign.", "The onsets share the error of HSE06's gap. In our tests on 19 crystals other than halides to which it gave over 6 eV, HSE06 missed the measured gap, mostly an edge of absorption, by 0.65 eV on average, and was usually too narrow.", "The remaining notes are on the crystal's structure and ground state.", "The gap in r²SCAN+rVV10 is typically 20 to 30% too narrow, by our tests."], "values": {"refractive_index_at_long_wavelengths": 1.54, "electronic_permittivity": 2.38, "refractive_index_at_589_nm": 1.55, "refractive_index_at_589_nm_by_polarisation": {"across c": 1.54, "along c": 1.57}, "birefringence_at_long_wavelengths": 0.029, "birefringence_at_589_nm": 0.029, "abbe_number": 82, "onset_of_direct_absorption_at_1_per_μm_eV": 6.32, "onset_above_band_gap_eV": 0.04, "onset_of_direct_absorption_at_10_per_μm_eV": 8.76, "direct_absorption_at_589_nm_per_μm": 0, "efficiency_of_an_ideal_solar_cell_0.5_μm_thick_by_direct_absorption_percent": 0.0}, "measured": ["Measured on Mg3Si2O5(OH)4 (chrysotile): refractive index 1.54 (at 589 nm).", "Measured on Mg3Si2O5(OH)4 (antigorite): refractive index 1.56 (at 589 nm).", "Measured on Mg3Si2O5(OH)4 (antigorite): refractive index 1.55 (at 589 nm, single value).", "Measured on Mg3Si2O5(OH)4 (antigorite): refractive index 1.57 (at 589 nm, single value for birefringent crystal).", "Measured on Mg3Si2O5(OH)4 (chrysotile): refractive index 1.55 (at 589 nm, single listed index).", "Measured on Mg3Si2O5(OH)4 (serpentine): size of the birefringence 0.013 (at 589 nm).", "Measured on Mg3Si2O5(OH)4 (lizardite, P31m): size of the birefringence 0.008 (at 589 nm)."], "structure": {"cell": {"a": 5.302, "c": 14.436}, "sites": [["Mg", "6c", 0.3316, 0, 0], ["H", "2a", 0, 0, 0.1445], ["H", "6c", 0.3471, 0, 0.3665], ["Si", "4b", "1/3", "2/3", 0.1918], ["O", "2a", 0, 0, 0.0781], ["O", "4b", "1/3", "2/3", 0.0814], ["O", "6c", 0.3344, 0, 0.4329], ["O", "6c", 0.4889, 0, 0.2336]], "relaxed_in": "r²SCAN+rVV10", "starting_structure": "a measured one from the Crystallography Open Database"}, "ground_state": {"method": "r²SCAN+rVV10", "program": "dft", "energy_above_hull_meV_per_atom": 0, "magnetic_order": "none"}, "notes_on_the_results": {"notes": ["Every transition is moved up by 1.30 eV, which makes the least direct gap 6.28 eV, as in HSE06. That is also its band gap.", "The transition across r²SCAN+rVV10's least direct gap, at Γ, is allowed: its Kane energy 2|p|²/m is 1.83 eV, as a mean over polarisations (2.7 across c and 0.00 along c). That is summed over the 4 transitions within about 0.03 eV of the lowest.", "Some polarisation reaches 1 per μm at 6.30 eV, and at 7.40 eV all of them do, a spread of 1.09 eV. By axis, it is first reached at 6.30 eV across c and 7.40 eV along c.", "Up to 13 eV, the mean ε₂, smoothed by 0.1 eV, has peaks of 2.5 at 12.3 eV and 2.5 at 12.8 eV."]}, "run_times": {"this_property": ["HSE06 single point with band energies (36 atoms, 32 k-points, bands at 2 k-points): 42 s on 16 vCPUs (AMD EPYC).", "r²SCAN+rVV10 single point with independent-particle optics (36 atoms, 54 k-points, 183 bands, k·p interpolation between the k-points): 1.7 min on 4 vCPUs (AMD EPYC).", "r²SCAN+rVV10 single point with independent-particle optics (36 atoms, 54 k-points, 1 k-point for the optics, 59 empty bands): 51 s on 4 vCPUs (AMD EPYC).", "Together these used 21 vCPU-minutes."]}}